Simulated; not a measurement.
{"material": "amorphous Si₄₄Ge₂₂S₃₄", "nominal_atomic_percent": {"Ge": 22.0, "S": 34.0, "Si": 44.0}, "how_its_cells_were_made": "A learned potential (a NEP) cooled 6 melts of about 100 atoms (starting temperature 1200 K) at 0.7 K/ps, under 0.3 GPa, and another, PET-MAD, annealed them. VASP, in r²SCAN+rVV10 without spin, then relaxed each glass's atoms and volume at 0 K. The melts were cooled under a load, which was chosen to bring six trial glasses near their measured densities. So fast a quench leaves more disorder than a real glass has, and the composition may really crystallise or unmix.", "cell": "Number 2 of 6. One cell's values scatter about the glass's.", "atoms_in_the_cell": {"Ge": 22, "S": 34, "Si": 44}, "structure": {"method": "A learned potential's quench, last relaxed in r²SCAN+rVV10 by our DFT code.", "cubic_cell_side_angstrom": 13.05, "positions_angstrom": {"Ge": [[8.53, 12.75, 7.84], [0.88, 3.28, 5.26], [12.61, 5.32, 5.95], [0.48, 6.11, 11.86], [8.42, 9.2, 1.33], [12.58, 11.83, 6.96], [10.48, 8.96, 10.59], [3.73, 3.87, 11.44], [10.02, 12.45, 9.78], [5.36, 10.91, 0.54], [2.36, 1.75, 11.15], [8.5, 9.41, 11.96], [3.03, 7.44, 3.15], [0.23, 3.83, 9.5], [8.45, 11.9, 11.51], [6.61, 4.66, 12.48], [2.42, 0.02, 9.21], [7.67, 2.47, 11.68], [7.61, 11.46, 1.59], [10.69, 10.7, 5.77], [7.3, 11.88, 3.96], [4.22, 10.59, 8.53]], "S": [[1.21, 4.41, 1.76], [3.11, 0.65, 12.98], [10.8, 7.79, 7.23], [7.68, 7.32, 8.95], [5.38, 9.21, 5.63], [1.65, 7.94, 12.48], [12.6, 1.23, 1.38], [1.83, 8.4, 6.29], [0.88, 2.46, 7.65], [0.2, 10.56, 8.77], [11.9, 8.17, 1.02], [6.44, 10.49, 9.31], [2.53, 6.68, 8.82], [3.28, 11.37, 10.66], [12.83, 11.6, 12.08], [9.94, 3.82, 3.32], [10.42, 12.24, 4.07], [4.87, 12.25, 4.16], [5.13, 7.74, 11.18], [2.08, 11.26, 2.16], [4.6, 12.95, 7.86], [2.82, 4.76, 5.9], [12.15, 7.18, 10.28], [6.27, 2.79, 8.23], [6.16, 0.99, 1.48], [6.04, 2.1, 4.89], [5.95, 5.8, 4.9], [8.45, 8.09, 4.75], [1.25, 11.91, 5.48], [8.66, 5.04, 6.76], [11.14, 2.03, 5.95], [8.76, 5.65, 0.3], [9.96, 4.74, 10.81], [3.16, 2.05, 3.04]], "Si": [[11.4, 5.3, 9.41], [4.15, 10.89, 2.59], [5.06, 1.16, 3.23], [6.59, 0.37, 11.08], [8.39, 2.55, 2.41], [9.1, 1.46, 6.33], [12.94, 2.12, 11.15], [6.84, 8.68, 10.39], [5.05, 8.44, 0.19], [1.56, 6.38, 6.92], [2.04, 5.12, 10.23], [7.9, 1.18, 4.32], [4.58, 12.52, 12.01], [3.14, 7.14, 0.76], [12.15, 1.15, 7.61], [9.3, 8.66, 8.51], [8.36, 3.13, 7.78], [9.36, 12.75, 0.45], [12.46, 4.83, 0.66], [6.46, 3.86, 1.75], [9.31, 2.0, 0.31], [4.22, 3.84, 2.41], [7.4, 9.87, 5.38], [0.77, 10.66, 3.77], [11.41, 6.37, 2.11], [6.43, 0.66, 8.75], [11.62, 2.67, 0.04], [6.5, 7.94, 1.99], [4.9, 8.9, 3.51], [11.2, 1.41, 9.75], [3.97, 5.45, 4.12], [10.57, 8.59, 4.52], [11.69, 12.44, 0.71], [11.74, 11.2, 2.69], [10.64, 5.66, 7.27], [6.92, 5.86, 2.94], [1.12, 8.34, 4.24], [12.26, 6.94, 4.23], [3.06, 4.75, 0.58], [8.68, 10.52, 7.16], [10.57, 9.26, 2.28], [11.78, 10.93, 10.28], [9.34, 2.88, 9.92], [9.18, 5.62, 2.38]]}}, "density": {"method": "The volume that VASP's r²SCAN+rVV10 gave after the learned potential's quench.", "known_error": "It was about 4% under the measured density in 32 chalcogenide glasses and films.", "g_per_cm3": 2.93}, "thermal_conductivity": {"method": "Calculated by the harmonic theory of Allen and Feldman, in r²SCAN+rVV10 without spin, by our plane-wave PAW DFT code. That relaxed the cell's atoms again at its volume, to 0.003 eV/Å, and found its force constants by perturbation theory, at 300 eV and Γ. They were interpolated to 4×4×4 wavevectors, with the long-ranged forces of the Born charges. A mode's diffusivity sums its couplings to the others by the heat flux, and we gave that sum's delta function a Gaussian's standard deviation of 0.77 meV, which is four spacings of the lower half of the modes. The modes have Bose–Einstein statistics, and the structure is frozen at every temperature. Anharmonicity, the long free paths of sound waves, any electrons' heat and a film's interfaces are left out.", "known_error": "It usually reads low, and it failed its check on changes. For about 35 chalcogenide glasses and films at room temperature, it gave a median of about 0.75 of the measured value, and 0.6 to 1.15 for eight in ten. Most bulk selenides read about 0.7, as did Ge₂Sb₂Te₅, the best-measured film, while one laboratory's films and two Te-rich glasses mostly read high. It followed the changes among bulk Ge–Ga–Se glasses, but among like tellurides it did worse than assuming none. Other temperatures are unchecked, and many such glasses soften or crystallise below 600 K.", "at_300_k_w_per_m_k": 0.329, "along_x_y_and_z_at_300_k_w_per_m_k": [0.315, 0.338, 0.335], "by_temperature_w_per_m_k": {"100 K": 0.24, "150 K": 0.285, "200 K": 0.308, "250 K": 0.321, "300 K": 0.329, "400 K": 0.338, "500 K": 0.343, "600 K": 0.345}}, "dielectric_response": {"method": "Perturbation theory in r²SCAN+rVV10 by our DFT code, on one shifted k-point, with the ions' part from the harmonic modes at Γ. One soft mode can dominate that part in a cell.", "known_error": "These weren't checked against measurements, and defect levels in a quenched cell's gap can inflate them. In 99 chalcogenide cells the electronic constant was a median 6% above that of a method in VASP, and the static one 9%. In this cell, the program warned that the k-points may be too few for this response.", "electronic_dielectric_constant": 9.54, "static_dielectric_constant": 12.4, "mean_born_charges_e": {"Ge": 0.65, "S": -1.91, "Si": 1.15}}, "run_times": ["r²SCAN+rVV10 relaxation, perturbation theory with a field and Allen–Feldman sums in our DFT code (100 atoms): 487 s on 16 vCPUs (AMD EPYC)."]}